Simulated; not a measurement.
{"formula": "Rb2LiCoH6", "space_group": "P-3m1", "property": "effective masses", "method": {"name": "r²SCAN without spin–orbit coupling or phonons, as the bare bands' conductivity masses, averaged over each edge's carriers at 300 K", "program": "The DFT code and BoltzTraP2 26.3.1"}, "notes": ["A carrier's mass is the harmonic mean over directions.", "The distance to the next band is the least at one k-point, among the states within 0.1 eV of the edge.", "Spin–orbit coupling splits a degenerate valence top, and can make the holes' density-of-states mass lighter.", "Values are capped at 50 mₑ. A heavier mass is only rough, and the interpolation's noise can make it far too light.", "The remaining notes are on the crystal's structure and ground state.", "The gap in r²SCAN is typically 20 to 30% too narrow, by our tests."], "caution": "Some of these results are doubtful; see the notes after them.", "values": {"electron_mass_mₑ": 1.6, "electron_masses_by_direction_mₑ": {"in the ab plane": 2.0, "along c": 1.1}, "electron_density_of_states_mass_mₑ": 3.3, "effective_density_of_conduction_states_at_300_K_per_cm3": 1.5e+20, "conduction_bottom_at": "L", "distance_to_the_next_conduction_band_eV": 0.26, "hole_mass_mₑ": "over 50", "hole_masses_by_direction_mₑ": {"in the ab plane": "over 50", "along c": "over 50"}, "hole_density_of_states_mass_mₑ": 48, "effective_density_of_valence_states_at_300_K_per_cm3": 8.3e+21, "valence_top_at": "Γ", "distance_to_the_next_valence_band_eV": 0.0}, "structure": {"cell": {"a": 5.834, "c": 4.711}, "sites": [["Rb", "2d", "1/3", "2/3", 0.2555], ["Li", "1a", 0, 0, 0], ["Co", "1b", 0, 0, 0.5], ["H", "6i", 0.1261, 0.8739, 0.6907]], "relaxed_in": "r²SCAN", "starting_structure": "a calculated one, made by putting other elements into a structure from the Materials Project or the Crystallography Open Database and relaxing it with the learned potential PET-OMat"}, "ground_state": {"method": "r²SCAN", "program": "dft", "energy_above_hull_meV_per_atom": 0, "magnetic_order": "none"}, "notes_on_the_results": {"notes": ["Holes, whose edge lies at Γ: 69 mₑ in the ab plane and 88 along c, with a harmonic mean of 74. Their density-of-states mass, with all bands and valleys, is 47.9 mₑ. Two bands meet at the edge, to within 5 meV.", "The gap of these bands, 2.70 eV, is well under HSE06's with spin–orbit coupling, 4.61, but HSE06 can overstate the gaps of such compounds, so either may be the nearer."], "on_the_method": {"known_error": "We have no test on bands as narrow as its holes', whose masses depend strongly on the functional, and whose real carriers often hop as small polarons."}}, "run_times": {"this_property": ["r²SCAN single point with band energies, 2 runs (10 atoms, 80 k-points): 6 s (bands at 64 k-points) and 8 s (bands at 53 k-points) on 4 vCPUs (Intel Xeon).", "r²SCAN single point with band energies, 3 runs (10 atoms, 80 k-points): from 6 s (bands at 320 k-points) to 7 s (bands at 252 k-points) on 16 vCPUs (Intel Xeon), summing to 19 s.", "BoltzTraP2, band interpolation and Boltzmann transport (10 atoms, 5 bands, 329 irreducible k-points): 9 s on 4 vCPUs (AMD EPYC).", "Together these used 6.6 vCPU-minutes."]}}